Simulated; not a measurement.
{"formula": "BaGd2Te4", "space_group": "Pnma", "property": "altermagnetism and spin splitting", "method": {"name": "r²SCAN+rVV10", "program": "dft", "known_error": "Its classing of a given order agreed with a second analysis for all 137 antiferromagnets in our tests, so it is as sure as the calculated order and structure."}, "notes": ["These values belong to the calculated collinear order, which may well not be the real one, and another order would have others.", "The values leave out spin–orbit coupling.", "The remaining notes are on the crystal's structure and ground state.", "Without spin–orbit coupling, a narrow gap in r²SCAN+rVV10 of a compound of Sb, Te, Hg or Tl can be too wide as well as too narrow.", "With spin–orbit coupling a gap in r²SCAN+rVV10 is usually too narrow, so it needn't be nearer the real one than the gap without.", "r²SCAN+rVV10 can choose the wrong magnetic order, or give one to a crystal that really has none."], "caution": "The crystal's structure or ground state is in some doubt; see the notes after the results.", "structure": {"cell": {"a": 13.74, "b": 4.492, "c": 16.298}, "sites": [["Ba", "4c", 0.2396, 0.25, 0.1683], ["Gd", "4c", 0.0616, 0.25, 0.3908], ["Gd", "4c", 0.081, 0.25, 0.9031], ["Te", "4c", 0.0901, 0.25, 0.5777], ["Te", "4c", 0.2944, 0.25, 0.8355], ["Te", "4c", 0.3708, 0.25, 0.5288], ["Te", "4c", 0.4742, 0.25, 0.2838]], "relaxed_in": "r²SCAN+rVV10", "starting_structure": "a measured one from the Crystallography Open Database"}, "values": {"is_altermagnet": false, "largest_spin_moment_within_a_sphere_μB": 7.03, "best_other_order_less_best_altermagnet_meV_per_magnetic_atom": -0.7}, "ground_state": {"method": "r²SCAN+rVV10", "program": "dft", "energy_above_hull_meV_per_atom": 0, "magnetic_order": "antiferromagnetic", "kind_of_order_is_decided_in_this_method": false}, "notes_on_the_results": {"notes": ["In the calculated order, spins are opposed in all of the Gd2–Gd2 pairs at 4.47 Å and in none of the Gd1–Gd1 pairs at 4.49 Å. An element's sites are numbered as they come in the structure. The real crystal's pattern can be another.", "It isn't an altermagnet, since an inversion takes one spin's atoms to the other's, which makes the two spins' bands the same at every k-point. Of the orders that were searched, the best altermagnet lies 0.7 meV per Gd higher. That compares the best order of each sort on the structure and k-points of the search's rougher runs, and so leaves out what each gains by relaxing.", "The remaining notes are on the crystal's structure and ground state.", "The magnetic order is undecided, since the lowest states are too close to rank with confidence.", "The gap depends on the order: in r²SCAN+rVV10 and on the same k-points, another state, with a net moment of 3.5 μB per formula unit, has a gap that is 0.06 eV narrower.", "The ground state's band edges weren't searched for again with spin–orbit coupling, so its gap with that may be too wide."]}}